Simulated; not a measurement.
{"film": "amorphous InGaZnO₄ (cooled at 270 K/ps)", "defect": "one added H", "method": "Plane-wave PAW DFT in VASP 6.6.1, with the potentials In_d, Ga_d_GW, Zn, O and H, at 450 eV, in a periodic amorphous cell of about 72 metal atoms, made self-consistent at the one k-point (¼, ¼, ¼). Each run begins with a rough one in PBEsol, which in a charged cell gives a BRMIX warning, as it starts from neutral atoms. Every run is a single point at a structure that r²SCAN relaxed in our DFT code, in a cell that a learned potential had quenched. A defect's structure is a minimum from a search about one site. It needn't be the lowest there, nor its charge the stable one. The cell has one defect for about 100 O, and a uniform background cancels any charge. Its O are matched to the perfect film's by the least movement, which also names any vacant site, and a distance from the defect is from the nearest of that site and its H. r²SCAN and LAK are meta-GGAs, and HSE06 is a screened hybrid. A shift is a core electron's binding energy, as XPS sees it, less its element's mean in the perfect cell. An initial-state shift has no hole, and is that of the depth of r²SCAN's 1s level, for the metals too. A shift with the hole comes from the cost in total energy of taking an electron from one atom's O 1s, In 3d, Ga 2p or Zn 2p shell and out of the cell, while the valence electrons relax, without spin, and the atoms and the other core electrons are held. That cost less the 1s level's depth is set against its mean over eight O, or two atoms of that metal, drawn at random from the perfect cell, and the difference is added to the initial-state shift. A defect's cell is aligned with the perfect one on the levels of the half of the atoms that lie furthest from the defect. The atoms described are any hydroxyl's O, the nearest metal to any H on metal and, where electrons are trapped, the nearby metal or pair of metals whose spheres gain most s electrons in r²SCAN. Beside an H, those must also match the metals that hold the electrons in our DFT code. If that leaves no O or no metal, the most changed one is added, which is that within 4 Å whose 1s level the defect moves most, up or down. In, Ga and Zn count as bonded to O within 2.65, 2.35 and 2.5 Å, and to H within 2.45, 2.2 and 2.25, and H to O within 1.3.", "film's_making": "The film is modelled by 8 cubic, periodic and stoichiometric cells of 168 atoms, with no surface and no hydrogen of their own. A learned potential cooled each from a melt, at 270 K/ps from 1,900 to 700 K, at no pressure. r²SCAN relaxed the cells to zero pressure, though a cube keeps a shear stress of about 1 GPa, and aged them: it put a vacancy (neutral, and +2) or a proton at each O, or a hydride beside each metal atom, relaxed, undid that and relaxed again, and kept any form that was over 0.04 eV lower with no O–O or metal–metal bond. A wider search can still find lower ones. A sputtered or ALD film isn't made so, and its structure may differ.", "known_errors": "An initial-state shift can have the wrong sign beside a defect: in our first 450 or so defects, r²SCAN's hole added 0.4 to 1.0 eV at a hydroxyl, and took 0.3 to 1.0 eV from a metal with trapped electrons, 0.2 ± 0.1 from a hydride's metal and 0.1 ± 0.2 from an O beside a vacancy. Beside a charged defect that was alone, with no free carriers, the shifts would be roughly 0.2 eV higher for each positive charge and lower for each negative one, which can be 100% of them, and that isn't added. The few drawn atoms leave the zero of the shifts with a hole unsure by about 0.04 eV, or 8% of a shift of 0.5 eV. In five defects' cells, a cutoff of 600 eV or four k-points moved r²SCAN's shifts by at most 0.01 eV, or 2% of their mean size. Between gases, such shifts were within about 5% of those of PySCF with all electrons, though each metal had only two or three gases. No larger cell was tried, and no second code has repeated a film.", "lab_check": "Against hydroxyls' measured O 1s shifts in eight crystalline hydroxides and oxyhydroxides, r²SCAN's were 14% (0.16 eV) off on average, mostly too small, which passes our bar of 25%. LAK's and HSE06's were 12% off. In amorphous InGaZnO₄, ZnGa₂O₄ and ZnAl₂O₄, seven separations of O 1s from a metal's line, less the same in that metal's own oxide, were 92% (0.23 eV) off in r²SCAN, which misses that bar, though the sources themselves scatter by 0.1 to 0.3 eV. The shifts of metal–metal bonds in GaSe and InSe had the right sign and were 33% too small, but are too few for a test. No shift at a vacancy or a hydride was checked.", "series": "XPS shifts: added H atoms in amorphous InGaZnO₄ (cooled at 270 K/ps)", "cell": {"name": "cell 3, site 121", "atoms_with_no_defect": "In24 Ga24 Zn24 O96", "side_Å": 13.01, "film's_density_g/cm³": 5.75}, "charge": "−1", "hydrogen_is": "H on metal", "atoms_within_4_Å_of_the_defect_or_described_below,_by_their_numbers_in_this_cell,_xyz_in_Å": "H 168: 0.00 0.00 0.00; Zn 52: -1.10 1.30 -0.12; In 14: 0.72 -1.62 0.29; O 121: -1.43 -2.19 0.50; O 97: -0.67 2.12 1.53; O 133: -0.32 2.07 -1.72; O 159: 2.14 0.01 -1.85; Zn 55: -1.81 -1.07 2.05; O 143: 2.75 -0.40 1.01; O 79: -0.14 -0.47 2.94; Ga 40: 0.37 1.32 2.88; O 86: 0.40 -2.67 -1.75; O 137: -2.82 1.02 -1.23; In 4: 0.77 -1.00 -3.18; Ga 28: -1.73 1.37 -2.71; In 3: 1.66 2.21 -2.24; O 74: 2.57 -2.51 -0.34; O 126: -1.21 -0.25 -3.39; In 21: 3.16 1.61 0.92; O 164: 0.76 -3.13 1.76; Ga 27: 3.50 -0.84 -0.75; O 109: -3.48 -0.21 1.42; Zn 60: -3.71 -0.73 -0.50; O 83: 2.09 1.81 2.73; In 2: -1.60 -3.30 -1.30; O 84: 2.51 3.01 -0.48", "about_this_form": ["This form came from a search for H on metal, which usually isn't the lowest at this charge: in r²SCAN a hydroxyl beside a metal–metal bond is often lower.", "The film doesn't go back once this defect is undone, so its changes include a lasting rearrangement."], "atoms": [{"line": "O 1s of atom 137", "is": "the most changed O within 4 Å", "neighbours_(and_how_many_O_each_metal_has)": "Ga at 1.87 Å (4 O), Zn at 2.07 Å (3 O), Zn at 2.09 Å (4 O), Zn at 2.14 Å (5 O)", "from_the_defect_Å": 3.24, "in_the_perfect_film": "Ga at 1.80 Å (4 O), Zn at 1.94 Å (4 O), Zn at 1.97 Å (4 O)", "moved_from_there_Å": 0.44, "initial-state_shift_in_r²SCAN_eV": 0.23, "of_which_the_change_from_the_perfect_film_eV": 0.79, "shift_with_the_hole_eV": {"r²SCAN": 0.17, "LAK": 0.16, "HSE06": 0.17}}, {"line": "Zn 2p of atom 52", "is": "the nearest metal to an H on metal", "neighbours": "O at 1.89, 1.94 and 2.07 Å; H at 1.71 Å; nearest metal Ga at 2.66 Å", "from_the_defect_Å": 1.71, "in_the_perfect_film": "O at 1.88, 1.92, 2.02 and 2.19 Å; nearest metal Ga at 2.93 Å", "moved_from_there_Å": 0.63, "initial-state_shift_in_r²SCAN_eV": 0.95, "of_which_the_change_from_the_perfect_film_eV": 0.67, "shift_with_the_hole_eV": {"r²SCAN": 0.6, "LAK": 0.57, "HSE06": 0.65}}], "other_atoms_within_4_Å": {"columns": "the atom (and its neighbours), its distance from the defect in Å, its initial-state shift in r²SCAN, and the change in that from the perfect film, in eV", "rows": ["In 14 (5 O and 1 H, was 5 O) 1.80 0.35 0.32", "O 121 (In3Zn, was In2Zn2) 2.66 -0.41 -0.78", "O 97 (InGaZn) 2.70 0.46 0.41", "O 133 (InGaZn) 2.71 -0.23 -0.21", "O 159 (In2Ga) 2.83 -0.15 -0.36", "Zn 55 (4 O) 2.93 0.41 0.06", "O 143 (In2GaZn) 2.96 -0.02 0.22", "O 79 (GaZn3) 2.98 0.51 0.28", "Ga 40 (4 O, was 5 O) 3.19 0.15 0.30", "O 86 (In3Ga) 3.22 0.47 -0.52", "In 4 (6 O) 3.42 0.41 -0.08", "Ga 28 (4 O) 3.49 -0.14 0.35", "In 3 (6 O) 3.56 -0.12 -0.24", "O 74 (In2Ga2, was In2GaZn) 3.61 -0.17 -0.52", "O 126 (In2Ga) 3.61 0.17 0.03", "In 21 (5 O) 3.67 -0.12 -0.31", "O 164 (In3Zn) 3.67 -0.34 -0.28", "Ga 27 (5 O, was 4 O) 3.68 -0.06 -0.34", "O 109 (Zn4) 3.76 0.48 0.20", "Zn 60 (4 O) 3.81 -0.06 0.38", "O 83 (InGaZn) 3.89 -0.12 0.14", "In 2 (5 O) 3.89 -0.21 -0.69", "O 84 (In2Ga) 3.95 0.01 0.04"]}, "initial-state_shifts_in_r²SCAN_of_the_cell's_96_O": {"mean_change_from_the_perfect_film_of_the_14_within_4_Å_eV": -0.04, "greatest_eV": {"here": 0.8, "at_the_same_sites_in_the_perfect_film": 1.0}, "number_over_+0.8_eV": {"here": 0, "at_the_same_sites_in_the_perfect_film": 6}}, "rough_addition_to_the_shifts_beside_the_defect_if_it_were_alone,_with_no_background_or_free_carriers,_as_a_point_charge_in_the_film's_calculated_static_permittivity_eV": -0.21, "mean_seconds_for_one_hole_on_16_vCPUs,_with_the_last_two_starting_from_r²SCAN's_orbitals": {"the start in PBEsol": 323, "r²SCAN": 436, "LAK": 469, "HSE06": 2857}, "run_times": ["r²SCAN ground state, with core levels and field gradients, in VASP, 2 runs (168 to 169 atoms): 529 to 626 s each on 16 vCPUs (AMD EPYC, Intel Xeon).", "single points with a core hole in r²SCAN, then LAK, then HSE06, in VASP, 2 runs (169 atoms): 3,755 to 4,417 s each on 16 vCPUs (AMD EPYC, Intel Xeon).", "LAK ground state, with core levels and field gradients, in VASP (169 atoms): 940 s on 16 vCPUs (AMD EPYC).", "HSE06 ground state, with core levels and field gradients, in VASP (169 atoms): 2,916 s on 16 vCPUs (Intel Xeon)."]}